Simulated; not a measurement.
{"formula": "TaBO4", "space_group": "I4_1/amd", "property": "Seebeck coefficient against doping and temperature", "of": {"carriers": "electrons"}, "method": {"name": "Boltzmann equation at a constant relaxation time, on r²SCAN's bands with spin–orbit coupling", "program": "The DFT code and BoltzTraP2 26.3.1"}, "notes": ["BoltzTraP2 interpolated the bands from 171 k-points that symmetry leaves distinct, and misses further points near the edges by about 1 meV.", "Each mass is that of one parabolic band with as many electrons and the same conductivity or Seebeck coefficient.", "The values without an axis are for grains of all orientations side by side.", "While one sign of carrier conducts, the coefficient depends on how the relaxation time changes with energy, and not on its length. The second set of values has scattering in proportion to the density of states, which in doped crystals missed measurements by more, nearly always falling short, and sometimes had the wrong sign.", "Doping only moves the Fermi level in the static crystal's bands, which is crude at 10²¹ per cm³. Phonon drag and polarons are left out, and whether the crystal can be so doped or so heated isn't calculated.", "The remaining notes are on the crystal's structure and ground state.", "In a wide-gap oxide of Ti, V, Nb, Ta, Mo or W, the gap in r²SCAN is typically 0 to 15% below the measured edge of absorption, by our tests."], "caution": "Some of these results are doubtful; see the notes after them.", "structure": {"origin_choice": 2, "cell": {"a": 6.223, "c": 5.481}, "sites": [["Ta", "4a", 0, 0.75, 0.125], ["B", "4b", 0, 0.25, 0.375], ["O", "16h", 0, 0.0715, 0.1997]], "relaxed_in": "r²SCAN", "starting_structure": "a measured one from the Crystallography Open Database"}, "values": {"net_doping_per_cm3": [1e+18, 1e+19, 1e+20, 1e+21], "seebeck_coefficient_microvolt_per_K": {"300 K": [-796, -598, -400, -203], "600 K": [-845, -647, -448, -249], "900 K": [-867, -669, -470, -270]}, "seebeck_coefficient_with_scattering_by_density_of_states_microvolt_per_K": {"300 K": [-772, -574, -376, -183], "600 K": [-853, -654, -456, -261], "900 K": [-893, -695, -496, -299]}, "seebeck_coefficient_by_axis_microvolt_per_K": {"a": {"300 K": [-800, -602, -403, -205], "600 K": [-844, -646, -448, -247], "900 K": [-866, -668, -469, -269]}, "c": {"300 K": [-782, -584, -386, -194], "600 K": [-849, -650, -452, -254], "900 K": [-871, -673, -474, -274]}}, "conductivity_over_relaxation_time_1e18_per_ohm_m_s": {"300 K": [0.0059, 0.059, 0.59, 6.0], "600 K": [0.0058, 0.058, 0.58, 5.7], "900 K": [0.0054, 0.054, 0.54, 5.3]}, "conductivity_over_relaxation_time_by_axis_1e18_per_ohm_m_s": {"a": {"300 K": [0.0068, 0.068, 0.69, 7.2], "600 K": [0.0068, 0.068, 0.68, 6.8], "900 K": [0.0063, 0.063, 0.63, 6.2]}, "c": {"300 K": [0.0039, 0.039, 0.39, 3.8], "600 K": [0.0037, 0.037, 0.37, 3.7], "900 K": [0.0035, 0.035, 0.35, 3.5]}}, "fermi_level_above_the_conduction_band_bottom_eV": {"300 K": [-0.18, -0.12, -0.06, 0.01], "600 K": [-0.4, -0.28, -0.16, -0.03], "900 K": [-0.64, -0.46, -0.28, -0.09]}, "conductivity_mass_in_electron_masses": {"300 K": [4.8, 4.8, 4.8, 4.7], "600 K": [4.9, 4.9, 4.9, 4.9], "900 K": [5.2, 5.2, 5.2, 5.3]}, "seebeck_mass_in_electron_masses": {"300 K": [10, 10, 10, 9.8], "600 K": [7.6, 7.6, 7.6, 7.2], "900 K": [6.0, 6.0, 6.0, 5.7]}, "highest_power_factor_over_relaxation_time_1e10_W_per_m_K2_s": {"300 K": 25, "600 K": 36, "900 K": 39}, "doping_at_that_power_factor_per_cm3": {"300 K": 1e+21, "600 K": 1e+21, "900 K": 1e+21}, "seebeck_coefficient_at_that_power_factor_microvolt_per_K": {"300 K": -203, "600 K": -249, "900 K": -270}, "gap_of_these_bands_eV": 4.04}, "ground_state": {"method": "r²SCAN", "program": "dft", "energy_above_hull_meV_per_atom": 0, "magnetic_order": "none"}, "notes_on_the_results": {"notes": ["The bands have a gap of 4.04 eV, against a gap of 4.04 eV without spin–orbit coupling.", "Within 0.3 eV of their bottom, the conduction bands have minima at a point near k = (0.17, 0.17, 0) (one valley) and at a point near k = (0.5, 0.5, 0.17) (4 valleys, 0.27 eV higher). Here k is in the reciprocal axes of the conventional cell. Valleys with a barrier of under 15 meV between them count as one.", "The highest power factor is sought among the dopings of 10¹⁷ to 10²¹ per cm³ that give the coefficient the carriers' own sign, and leave the Fermi level within 0.5 eV of the gap. At 300, 600 and 900 K it is still rising at one of those limits."], "on_the_method": {"known_error": "In our only tests with gaps over 1 eV in r²SCAN, on three oxides and TiCoSb, whose gaps reach 2.2 eV, it fell short of all 14 measured coefficients, typically by a third."}}, "run_times": {"this_property": ["r²SCAN+SOC single point with band energies, 2 runs (12 atoms, 5×5×5 k-mesh): 9 s (bands at 40 k-points) and 20 s (bands at 159 k-points) on 16 vCPUs (AMD EPYC).", "BoltzTraP2, band interpolation and Boltzmann transport (12 atoms, 11 bands, 171 irreducible k-points): 12 s on 4 vCPUs (Intel Xeon).", "BoltzTraP2, band interpolation and search for valleys (12 atoms, 11 bands, 171 irreducible k-points): 2 s on 4 vCPUs (Intel Xeon).", "Together these used 8.7 vCPU-minutes."]}}